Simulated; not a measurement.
{"formula": "Ba3Pt2Sb3", "space_group": "Cmcm", "property": "orbital make-up of the electronic states", "method": {"name": "r²SCAN+rVV10, with Löwdin's projections of the states", "program": "our DFT code", "known_error": "In our tests on 61 crystals, our DFT code and VASP agreed within 0.05 eV on a centre and 1 point on a share nine times in ten, but another choice of orbitals often changes a share by 10 to 60% of itself, and typically moves a centre by 0.1 eV, or by 0.3 for an early metal's d and 0.7 for a metal's p."}, "notes": ["Our DFT code projects the states on free atoms' orbitals, made orthogonal by Löwdin's method, and our own script averages over energy, so counts and shares are approximate.", "A shell's centre is the mean energy of the middle 80% of its filled states, over all its element's atoms, and its marks are the means around their 10% and 90% points. Its count includes its share of the bonds, so a formally empty shell has one too.", "Energies are from the Fermi level, and states are counted down to −12 eV, or −17 for Ba 5p, Sb 5s and Sb 5p. A shell may have gaps between its marks, so its centre is a mean and needn't be a level. Weight in a distant band can pull a mark far out, and the centre too.", "Densities of states are of both spins, and are converged to about 5%, except beside narrow peaks and in dips. Those at the Fermi level are averaged over about 0.1 eV, so beside a steep edge they take in its tail.", "The rest of the states lies in shells that aren't named, such as most elements' outer s, or in no orbital, as between the atoms. Most metals' empty p shells aren't projected on, so their neighbours' counts and shares take in part of that weight.", "The empty d shell of Ba is projected on for the shares, and not for the counts.", "The d shell of Ba is wide enough to take in part of the neighbours' states, so its weight at the Fermi level can be too high.", "These states are calculated without spin–orbit coupling, which would split Ba 5p, Pt 5d and Sb 5p."], "caution": "The crystal's structure or ground state is in some doubt; see the notes after the results.", "structure": {"cell": {"a": 4.691, "b": 12.518, "c": 16.338}, "sites": [["Ba", "4c", 0, 0.1382, 0.25], ["Ba", "8f", 0, 0.4288, 0.1041], ["Pt", "8f", 0, 0.2772, 0.6009], ["Sb", "4c", 0, 0.835, 0.25], ["Sb", "8f", 0, 0.1566, 0.0399]], "relaxed_in": "r²SCAN+rVV10", "starting_structure": "a calculated one from the Alexandria database"}, "values": {"filled_shells": {"Ba 5p": {"electrons_per_atom": 6.0, "centre_eV": -13.7, "lower_mark_eV": -14.0, "upper_mark_eV": -13.1}, "Pt 5d": {"electrons_per_atom": 9.2, "centre_eV": -3.08, "lower_mark_eV": -4.4, "upper_mark_eV": -1.4}, "Sb 5s": {"electrons_per_atom": 1.7, "centre_eV": -9.33, "lower_mark_eV": -10.8, "upper_mark_eV": -5.5}, "Sb 5p": {"electrons_per_atom": 4.1, "centre_eV": -2.59, "lower_mark_eV": -5.3, "upper_mark_eV": -0.5}}, "states_at_the_fermi_level_per_eV_per_atom": 0.4, "mean_states_per_eV_per_atom_in_ranges_from_the_fermi_level": {"−1.5 to 0 eV": 0.66, "−0.3 to 0 eV": 0.45, "0 to 0.3 eV": 0.42, "0 to 1.5 eV": 0.4}, "shares_at_the_fermi_level_percent": {"Sb 5p": 42, "Ba 5d": 27, "Pt 5d": 21, "Sb 5s": 2, "the rest": 8}, "states_at_the_fermi_level_per_eV_per_atom_of_its_element": {"Ba 5d": 0.29, "Pt 5d": 0.34, "Sb 5s": 0.021, "Sb 5p": 0.46}}, "ground_state": {"method": "r²SCAN+rVV10", "program": "our DFT code", "energy_above_hull_meV_per_atom": 61, "magnetic_order": "none"}, "notes_on_the_results": {"notes": ["Within 1.5 eV of the Fermi level the density of states, per eV and atom and averaged over about 0.1 eV, is highest (0.92) at −0.40 eV. It stays above half of that from −1.78 to −0.18 eV, which reaches beyond those 1.5 eV. Within 1.5 eV of the Fermi level it is lowest (0.13) at +1.10 eV.", "The remaining notes are on the crystal's structure and ground state.", "Another structure of this formula, one from Alexandria in space group Cmcm too but with its atoms arranged differently, lies 34 meV per atom below the crystal."]}, "run_times": {"this_property": ["Our DFT code, r²SCAN+rVV10 single point with density of states, 2 runs (16 atoms, 192 k-points, 900-point k-mesh for the density of states): 3.0 to 3.2 min each on 16 vCPUs (Intel Xeon).", "Of these, the runs added for the analysis of the shells (methods run: r²SCAN+rVV10) used 48 vCPU-minutes.", "Of these, the runs added for the analysis of the Fermi level (methods run: r²SCAN+rVV10) used 51 vCPU-minutes.", "A calculation may also rest on runs that weren't added for it."]}}